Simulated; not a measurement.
{"formula": "CsRb2PaO4", "space_group": "C2/m", "property": "orbital make-up of the electronic states", "method": {"name": "r²SCAN, with Löwdin's projections of the states", "program": "our DFT code", "known_error": "In our tests on 61 crystals, our DFT code and VASP agreed within 0.05 eV on a centre and 1 point on a share nine times in ten, but another choice of orbitals often changes a share by 10 to 60% of itself, and typically moves a centre by 0.1 eV, or by 0.3 for an early metal's d and 0.7 for a metal's p."}, "notes": ["Our DFT code projects the states on free atoms' orbitals, made orthogonal by Löwdin's method, and our own script averages over energy, so counts and shares are approximate.", "A shell's centre is the mean energy of the middle 80% of its filled states, over all its element's atoms, and its marks are the means around their 10% and 90% points. Its count includes its share of the bonds, so a formally empty shell has one too.", "What a shell has below the lowest energy that is counted, as in the 2s bands of N, O and F, is left out, so its count can be short.", "Energies are from the valence-band top, and states are counted down to −12 eV, or −17 for Cs 5p and Rb 4p. A shell may have gaps between its marks, so its centre is a mean and needn't be a level. Weight in a distant band can pull a mark far out, and the centre too.", "In reality the 5f states of Pa are much changed by spin–orbit coupling and by correlation, which are left out, so their figures are only a rough guide.", "The shares of the highest filled and the lowest empty state are means over any states that are degenerate with them. Those within 0.3 eV can differ, since a flatter band nearby can outweigh that state.", "The rest of the states lies in shells that aren't named, such as most elements' outer s, or in no orbital, as between the atoms. At the lowest empty state it is so large that the named shells are a poor description. Most metals' empty p shells aren't projected on, so their neighbours' counts and shares take in part of that weight.", "The empty d shell of Cs isn't projected on, so the other atoms' shares take in part of that weight.", "The d shell of Pa is wide enough to take in part of the neighbours' states, so its weight in the filled states can be too high.", "These states are calculated without spin–orbit coupling, which would split Cs 5p and Rb 4p.", "The remaining notes are on the crystal's structure and ground state.", "Few compounds of Pa have been made, so a missing competing phase is likelier than usual.", "Where empty 5f levels set the gap, that in r²SCAN can be far narrower than a hybrid functional's, and we haven't tested it against measurement.", "With spin–orbit coupling a gap in r²SCAN is usually too narrow, so it needn't be nearer the real one than the gap without."], "values": {"filled_shells": {"Cs 5p": {"electrons_per_atom": 5.9, "centre_eV": -7.7, "lower_mark_eV": -8.4, "upper_mark_eV": -6.7}, "Rb 4p": {"electrons_per_atom": 5.9, "centre_eV": -10.49, "lower_mark_eV": -10.8, "upper_mark_eV": -10.2}, "Pa 6d": {"electrons_per_atom": 1.7, "centre_eV": -2.39, "lower_mark_eV": -4.1, "upper_mark_eV": -1.4}, "Pa 5f": {"electrons_per_atom": 1.5, "centre_eV": -1.24, "lower_mark_eV": -2.1, "upper_mark_eV": -0.4}, "O 2p": {"electrons_per_atom": 4.9, "centre_eV": -1.54, "lower_mark_eV": -2.7, "upper_mark_eV": -0.5}}, "shares_within_0.3_eV_of_the_valence_band_top_percent": {"O 2p": 79, "Pa 5f": 9, "the rest": 12}, "shares_within_0.3_eV_of_the_conduction_band_bottom_percent": {"Pa 5f": 79, "O 2p": 1, "the rest": 20}, "shares_of_the_highest_filled_state_percent": {"O 2p": 80, "Pa 5f": 8, "the rest": 13}, "shares_of_the_lowest_empty_state_percent": {"O 2p": 6, "the rest": 94}}, "structure": {"cell": {"a": 12.967, "b": 3.673, "c": 7.296, "beta": 101.66}, "sites": [["Cs", "2a", 0, 0, 0], ["Rb", "4i", 0.2541, 0, 0.7364], ["Pa", "2d", 0, 0.5, 0.5], ["O", "4i", 0.0902, 0, 0.4178], ["O", "4i", 0.4009, 0, 0.2423]], "relaxed_in": "r²SCAN", "starting_structure": "a calculated one from the Alexandria database"}, "ground_state": {"method": "r²SCAN", "program": "our DFT code", "energy_above_hull_meV_per_atom": 3, "magnetic_order": "none"}, "notes_on_the_results": {"notes": ["The highest energy at which Cs 5p holds most of the states is −6.91 eV, and the next band begins 3.75 eV above that. The highest energy at which Rb 4p holds most of the states is −10.11 eV, and the next band begins 1.40 eV above that."]}, "run_times": {"this_property": ["Our DFT code, r²SCAN single point with density of states (8 atoms, 196 k-points, 2,048-point k-mesh for the density of states): 65 s on 16 vCPUs (Intel Xeon)."]}}